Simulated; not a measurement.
{"material": "amorphous AlLaO₃ on Ge", "family": "amorphous insulators on silicon, germanium and other cubic channels", "design": {"channel": "Ge", "host": "Al", "guest": "La", "share": 0.5, "nitrogen": 0}, "what": "one periodic stack of amorphous AlLaO₃ and Ge(001), with two interfaces", "formula": "Al26La26Ge88O94", "method": "A stack is periodic, with two abrupt interfaces on Ge(001), and has no native oxide, interlayer, hydrogen or fixed charge. The insulator has just enough extra anions to take the electrons of the faces' cut bonds. The insulator was melted and quenched between the faces by the learned potential PET-MAD, with every mass set to 25 u, under restraints that keep the channel whole, its back bonds free of anions, the anions apart and the film unpolarised. Then r²SCAN relaxed it for up to about eight steps at one k-point, with the channel's inner planes held, and lined up the two sides by the potentials at their atoms. The insulator's edges are medians over 6 cells of the glass alone, which PET-MAD quenched and r²SCAN relaxed. They are from PBE0 with 1/ε∞ of exact exchange, in one snapshot of PET-MAD's zero-point and 300 K vibrations. The channel's edges are HSE06's at r²SCAN's lattice, with the valence edge raised as spin–orbit coupling raises r²SCAN's. The code is our DFT code, but for the channel's lattice and spin–orbit shift and the glass's ε∞, which are VASP's.", "check_against_measurements": {"summary": "This method failed its check, against internal photoemission from one group on 12 channels and photoemission from seven groups on silicon. Between channels, a change in the insulator's conduction edge over the channel's valence edge was 0.68 eV off (root mean square), where 0.5 was allowed and predicting no change gives 0.70. A change of insulator was 0.69 eV off for electrons, against 0.64, and 0.87 for holes, against 0.92. Without silica, both were about twice as far off as predicting no change. Against internal photoemission, the conduction edges of insulators other than silica lay 0.5 eV too low on silicon, on average, and 0.5 eV too high on germanium. Barriers for holes were 0.7 eV too high on average, and Al₂O₃'s and HfO₂'s on silicon 0.9 to 2.3 eV too high. Nine of the alloy channels weren't compared, SiGe among them. The channel's gap, which the barrier for electrons subtracts, is unchecked, as are the density, the permittivity and the bonds.", "properties": {}}, "caveats": ["The potential feels no long-range field, and it sets where the ions near the interface end up, and so the interface's dipole. Melting eight pairs again in r²SCAN moved their mean barriers by up to 0.7 eV, and the standard errors leave that out.", "A stack has a gap if r²SCAN gives it over 0.3 eV at its one k-point. The others are averaged in, and the mean is unsound if they are the majority.", "By our own rule, a cell is partly crystallised if its cations' strongest Bragg peak is over half a perfect crystal's. Glassy ones have 0.15 to 0.4 of it, and some lie between.", "The hybrid's gaps of these glasses can miss those of real films by about 2 eV either way. Silica's is 9.9 eV against a measured 8.9 (Afanas'ev and Stesmans, 2000)."], "against_photoemission": "This very pair wasn't compared. In the check's Al₂O₃ on Ge, the insulator's conduction edge over the channel's valence edge is 0.58 eV above one group's measured value, and the barrier for holes is 0.48 eV above what follows from that group's gap of the insulator. In the check's Hf₂La₂O₇ on Ge, the insulator's conduction edge over the channel's valence edge is 0.71 eV above one group's measured value, and the barrier for holes is 0.65 eV below what follows from that group's gap of the insulator. This design may miss by another amount.", "this_stack": {"electron_barrier_ev": 2.772, "hole_barrier_ev": 2.754, "r2scan_gap_at_one_k_point_ev": 0.582}, "mean_of_all_stacks": {"electron_barrier_ev": 3.098, "hole_barrier_ev": 2.426, "percent_with_a_gap": 100.0}, "partly_crystallised": false, "strongest_bragg_peak_of_the_cations": 0.174, "mean_atom_of_the_channel_faces": {"bonds_to_insulator_anions": 2.062, "bonds_to_insulator_cations": 0.0, "bonds_along_the_face": 0.0, "share_with_under_four_bonds": 0.0}, "largest_force_left_ev_angstrom": 0.396, "quench_ps": 13.8, "structure_from_learned_potential": {"lattice_angstrom": [[11.361, 0.0, 0.0], [0.0, 11.361, 0.0], [0.0, 0.0, 32.538]], "sites_fractional": [["Ge", 0.999, 0.9969, 0.4432], ["Ge", 0.2798, 0.2629, 0.4358], ["Ge", 0.0051, 0.4769, 0.4388], ["Ge", 0.2526, 0.7777, 0.4334], ["Ge", 0.4697, 0.9797, 0.438], ["Ge", 0.7734, 0.3028, 0.4541], ["Ge", 0.4856, 0.486, 0.4345], ["Ge", 0.7868, 0.7695, 0.441], ["Ge", 0.1331, 0.3681, 0.3922], ["Ge", 0.3805, 0.1222, 0.3904], ["Ge", 0.1203, 0.8897, 0.3909], ["Ge", 0.3688, 0.6272, 0.3944], ["Ge", 0.6362, 0.3743, 0.3944], ["Ge", 0.8717, 0.1419, 0.4028], ["Ge", 0.6285, 0.8731, 0.3993], ["Ge", 0.8867, 0.6235, 0.3963], ["Ge", 0.9984, 0.2446, 0.3514], ["Ge", 0.2503, 0.0042, 0.3477], ["Ge", 0.0029, 0.7513, 0.35], ["Ge", 0.2497, 0.5023, 0.3494], ["Ge", 0.5066, 0.2528, 0.3494], ["Ge", 0.7536, 0.0063, 0.3545], ["Ge", 0.5023, 0.7502, 0.3521], ["Ge", 0.7548, 0.5042, 0.3508], ["Ge", 0.125, 0.125, 0.3055], ["Ge", 0.375, 0.375, 0.3055], ["Ge", 0.125, 0.625, 0.3055], ["Ge", 0.375, 0.875, 0.3055], ["Ge", 0.625, 0.125, 0.3055], ["Ge", 0.875, 0.375, 0.3055], ["Ge", 0.625, 0.625, 0.3055], ["Ge", 0.875, 0.875, 0.3055], ["Ge", 0.0, 0.0, 0.2619], ["Ge", 0.25, 0.25, 0.2619], ["Ge", 0.0, 0.5, 0.2619], ["Ge", 0.25, 0.75, 0.2619], ["Ge", 0.5, 0.0, 0.2619], ["Ge", 0.75, 0.25, 0.2619], ["Ge", 0.5, 0.5, 0.2619], ["Ge", 0.75, 0.75, 0.2619], ["Ge", 0.125, 0.375, 0.2182], ["Ge", 0.375, 0.125, 0.2182], ["Ge", 0.125, 0.875, 0.2182], ["Ge", 0.375, 0.625, 0.2182], ["Ge", 0.625, 0.375, 0.2182], ["Ge", 0.875, 0.125, 0.2182], ["Ge", 0.625, 0.875, 0.2182], ["Ge", 0.875, 0.625, 0.2182], ["Ge", 0.0, 0.25, 0.1746], ["Ge", 0.25, 0.0, 0.1746], ["Ge", 0.0, 0.75, 0.1746], ["Ge", 0.25, 0.5, 0.1746], ["Ge", 0.5, 0.25, 0.1746], ["Ge", 0.75, 0.0, 0.1746], ["Ge", 0.5, 0.75, 0.1746], ["Ge", 0.75, 0.5, 0.1746], ["Ge", 0.125, 0.125, 0.1309], ["Ge", 0.375, 0.375, 0.1309], ["Ge", 0.125, 0.625, 0.1309], ["Ge", 0.375, 0.875, 0.1309], ["Ge", 0.625, 0.125, 0.1309], ["Ge", 0.875, 0.375, 0.1309], ["Ge", 0.625, 0.625, 0.1309], ["Ge", 0.875, 0.875, 0.1309], ["Ge", 0.0025, 0.9992, 0.0867], ["Ge", 0.2531, 0.2477, 0.0863], ["Ge", 0.0079, 0.4918, 0.0864], ["Ge", 0.2569, 0.7417, 0.0898], ["Ge", 0.5039, 0.9977, 0.0889], ["Ge", 0.7509, 0.2576, 0.0869], ["Ge", 0.5077, 0.4975, 0.084], ["Ge", 0.7546, 0.7448, 0.0863], ["Ge", 0.1374, 0.3708, 0.0395], ["Ge", 0.3865, 0.1268, 0.046], ["Ge", 0.1381, 0.8693, 0.0488], ["Ge", 0.384, 0.6305, 0.0429], ["Ge", 0.6424, 0.384, 0.0369], ["Ge", 0.8855, 0.1399, 0.0455], ["Ge", 0.6282, 0.8748, 0.0456], ["Ge", 0.8859, 0.6194, 0.0439], ["Ge", 0.9989, 0.2594, 0.9938], ["Ge", 0.2759, 0.9802, 0.0083], ["Ge", 0.0323, 0.7312, 0.0055], ["Ge", 0.2532, 0.5162, 0.9981], ["Ge", 0.5248, 0.2338, 0.0014], ["Ge", 0.735, 0.0308, 0.0103], ["Ge", 0.4846, 0.7787, 0.9998], ["Ge", 0.7973, 0.492, 0.9905], ["O", 0.1291, 0.5451, 0.7918], ["Al", 0.4642, 0.5563, 0.7846], ["Al", 0.4033, 0.3781, 0.9208], ["O", 0.1696, 0.0433, 0.9778], ["Al", 0.1567, 0.626, 0.5089], ["Al", 0.1149, 0.0678, 0.9289], ["Al", 0.5858, 0.0285, 0.7589], ["O", 0.8889, 0.7249, 0.6716], ["O", 0.6051, 0.5037, 0.8038], ["O", 0.8479, 0.0114, 0.5613], ["O", 0.8011, 0.5704, 0.9435], ["O", 0.2261, 0.0606, 0.8928], ["La", 0.367, 0.0756, 0.6875], ["O", 0.7527, 0.5562, 0.6196], ["O", 0.5897, 0.383, 0.6315], ["O", 0.6531, 0.1782, 0.5685], ["Al", 0.1722, 0.8777, 0.6107], ["O", 0.8133, 0.3196, 0.6474], ["La", 0.0401, 0.5513, 0.916], ["O", 0.7946, 0.7862, 0.5864], ["O", 0.3795, 0.8882, 0.9811], ["La", 0.9373, 0.9651, 0.6692], ["Al", 0.742, 0.9342, 0.5887], ["La", 0.7034, 0.5529, 0.5265], ["O", 0.3849, 0.6334, 0.6401], ["O", 0.1667, 0.31, 0.7968], ["Al", 0.5417, 0.0924, 0.5903], ["Al", 0.1522, 0.9204, 0.7502], ["Al", 0.8315, 0.69, 0.7242], ["La", 0.7084, 0.8221, 0.8129], ["O", 0.2409, 0.2275, 0.6494], ["O", 0.5324, 0.6154, 0.5584], ["O", 0.3135, 0.1112, 0.8171], ["O", 0.9703, 0.7774, 0.9587], ["O", 0.5939, 0.3785, 0.7261], ["O", 0.9137, 0.3743, 0.468], ["Al", 0.4485, 0.3133, 0.7383], ["O", 0.5143, 0.1451, 0.6411], ["O", 0.6729, 0.4027, 0.4808], ["O", 0.5247, 0.902, 0.7813], ["O", 0.589, 0.9461, 0.5803], ["O", 0.9263, 0.2041, 0.8279], ["Al", 0.7323, 0.4047, 0.6125], ["La", 0.3583, 0.7549, 0.6999], ["O", 0.4707, 0.2855, 0.9554], ["O", 0.0619, 0.6644, 0.5496], ["O", 0.7485, 0.195, 0.4933], ["O", 0.5375, 0.7268, 0.9537], ["O", 0.6482, 0.7481, 0.6577], ["La", 0.6018, 0.9911, 0.9125], ["O", 0.2391, 0.2108, 0.4855], ["O", 0.9185, 0.6671, 0.8771], ["O", 0.5045, 0.561, 0.482], ["La", 0.1878, 0.5906, 0.6046], ["La", 0.4001, 0.3224, 0.6154], ["Al", 0.1662, 0.1255, 0.6207], ["O", 0.7259, 0.1177, 0.8826], ["La", 0.0103, 0.343, 0.6532], ["La", 0.2769, 0.0182, 0.5205], ["O", 0.8556, 0.1007, 0.7103], ["O", 0.7693, 0.3786, 0.5612], ["O", 0.0337, 0.2017, 0.9441], ["O", 0.1324, 0.6169, 0.9851], ["La", 0.8813, 0.256, 0.8913], ["Al", 0.3317, 0.1508, 0.8698], ["Al", 0.7859, 0.2254, 0.5456], ["O", 0.0762, 0.5413, 0.6637], ["La", 0.9027, 0.0608, 0.7805], ["O", 0.6626, 0.6395, 0.8713], ["O", 0.4718, 0.6268, 0.7371], ["O", 0.3025, 0.9273, 0.7379], ["O", 0.8057, 0.992, 0.965], ["Al", 0.0549, 0.6891, 0.6867], ["O", 0.5289, 0.1746, 0.7533], ["O", 0.7393, 0.9693, 0.642], ["O", 0.898, 0.8901, 0.8218], ["O", 0.7768, 0.336, 0.7788], ["O", 0.4371, 0.3908, 0.5475], ["O", 0.6058, 0.0018, 0.7076], ["O", 0.0103, 0.1284, 0.6285], ["La", 0.5653, 0.5387, 0.6773], ["O", 0.6191, 0.1141, 0.9843], ["O", 0.9029, 0.3776, 0.9733], ["O", 0.0441, 0.9281, 0.5859], ["O", 0.0634, 0.999, 0.4934], ["O", 0.1493, 0.8109, 0.7917], ["O", 0.0391, 0.3466, 0.7226], ["O", 0.0978, 0.5034, 0.4828], ["Al", 0.6169, 0.9, 0.6678], ["O", 0.3184, 0.2997, 0.885], ["Al", 0.7803, 0.6773, 0.9031], ["O", 0.1355, 0.7624, 0.6441], ["O", 0.4731, 0.0576, 0.4849], ["O", 0.397, 0.3878, 0.6899], ["La", 0.3662, 0.9065, 0.8177], ["O", 0.2823, 0.8522, 0.5741], ["O", 0.1183, 0.0624, 0.7676], ["O", 0.6995, 0.0445, 0.7951], ["O", 0.7834, 0.7133, 0.492], ["O", 0.1903, 0.662, 0.7211], ["O", 0.413, 0.137, 0.5645], ["O", 0.3068, 0.481, 0.9479], ["Al", 0.6247, 0.4939, 0.8599], ["La", 0.9495, 0.8267, 0.5292], ["La", 0.2153, 0.4339, 0.7257], ["O", 0.2856, 0.584, 0.534], ["O", 0.0024, 0.9715, 0.9109], ["La", 0.045, 0.8185, 0.859], ["O", 0.4913, 0.8541, 0.87], ["O", 0.3931, 0.6327, 0.8241], ["O", 0.7733, 0.8107, 0.7492], ["O", 0.4882, 0.4719, 0.888], ["La", 0.5262, 0.2453, 0.5084], ["O", 0.7161, 0.3735, 0.8686], ["O", 0.1511, 0.1288, 0.5664], ["O", 0.1878, 0.6545, 0.8837], ["Al", 0.989, 0.0789, 0.5739], ["O", 0.1645, 0.7474, 0.4771], ["O", 0.7737, 0.8321, 0.9079], ["O", 0.7411, 0.565, 0.7293], ["O", 0.2162, 0.9941, 0.643], ["La", 0.6894, 0.2005, 0.6861], ["O", 0.0323, 0.4099, 0.869], ["O", 0.8922, 0.8818, 0.4566], ["Al", 0.7806, 0.7012, 0.6319], ["Al", 0.8893, 0.8959, 0.9367], ["Al", 0.1073, 0.6765, 0.7665], ["La", 0.4207, 0.6788, 0.8953], ["La", 0.6301, 0.2155, 0.8309], ["O", 0.975, 0.6528, 0.7397], ["O", 0.0541, 0.8644, 0.7146], ["La", 0.9716, 0.3837, 0.7932], ["O", 0.3515, 0.8835, 0.4576], ["O", 0.9393, 0.2152, 0.5522], ["O", 0.3918, 0.418, 0.7773], ["La", 0.4665, 0.7764, 0.5928], ["O", 0.4623, 0.8904, 0.657], ["O", 0.4827, 0.1119, 0.8731], ["O", 0.3088, 0.2228, 0.7372], ["Al", 0.2228, 0.1757, 0.7796], ["La", 0.0995, 0.3186, 0.529], ["Al", 0.4288, 0.5346, 0.5288], ["O", 0.1387, 0.3954, 0.591], ["La", 0.2473, 0.4568, 0.8395], ["Al", 0.6912, 0.4483, 0.7602], ["O", 0.398, 0.361, 0.4537]]}, "structure_after_r2scan": {"lattice_angstrom": [[11.361, 0.0, 0.0], [0.0, 11.361, 0.0], [0.0, 0.0, 32.538]], "sites_fractional": [["Ge", 0.9818, 0.9906, 0.4373], ["Ge", 0.263, 0.2567, 0.4319], ["Ge", 0.9936, 0.4704, 0.4357], ["Ge", 0.2391, 0.7699, 0.4304], ["Ge", 0.4546, 0.9738, 0.4362], ["Ge", 0.7477, 0.3305, 0.4522], ["Ge", 0.4717, 0.4837, 0.4342], ["Ge", 0.7669, 0.7643, 0.4367], ["Ge", 0.1217, 0.3661, 0.3891], ["Ge", 0.3705, 0.1173, 0.3889], ["Ge", 0.1122, 0.8853, 0.3885], ["Ge", 0.3609, 0.6244, 0.3932], ["Ge", 0.6228, 0.3806, 0.3932], ["Ge", 0.8546, 0.1426, 0.4021], ["Ge", 0.6172, 0.8736, 0.3971], ["Ge", 0.8765, 0.6201, 0.3954], ["Ge", 0.9897, 0.2366, 0.35], ["Ge", 0.2453, 0.9982, 0.346], ["Ge", 0.9968, 0.7458, 0.3487], ["Ge", 0.2457, 0.4982, 0.3481], ["Ge", 0.5017, 0.2482, 0.3492], ["Ge", 0.7514, 0.0037, 0.3529], ["Ge", 0.4964, 0.7471, 0.3509], ["Ge", 0.7503, 0.5008, 0.3493], ["Ge", 0.125, 0.125, 0.3055], ["Ge", 0.375, 0.375, 0.3055], ["Ge", 0.125, 0.625, 0.3055], ["Ge", 0.375, 0.875, 0.3055], ["Ge", 0.625, 0.125, 0.3055], ["Ge", 0.875, 0.375, 0.3055], ["Ge", 0.625, 0.625, 0.3055], ["Ge", 0.875, 0.875, 0.3055], ["Ge", 0.0, 0.0, 0.2619], ["Ge", 0.25, 0.25, 0.2619], ["Ge", 0.0, 0.5, 0.2619], ["Ge", 0.25, 0.75, 0.2619], ["Ge", 0.5, 0.0, 0.2619], ["Ge", 0.75, 0.25, 0.2619], ["Ge", 0.5, 0.5, 0.2619], ["Ge", 0.75, 0.75, 0.2619], ["Ge", 0.125, 0.375, 0.2182], ["Ge", 0.375, 0.125, 0.2182], ["Ge", 0.125, 0.875, 0.2182], ["Ge", 0.375, 0.625, 0.2182], ["Ge", 0.625, 0.375, 0.2182], ["Ge", 0.875, 0.125, 0.2182], ["Ge", 0.625, 0.875, 0.2182], ["Ge", 0.875, 0.625, 0.2182], ["Ge", 0.0, 0.25, 0.1746], ["Ge", 0.25, 0.0, 0.1746], ["Ge", 0.0, 0.75, 0.1746], ["Ge", 0.25, 0.5, 0.1746], ["Ge", 0.5, 0.25, 0.1746], ["Ge", 0.75, 0.0, 0.1746], ["Ge", 0.5, 0.75, 0.1746], ["Ge", 0.75, 0.5, 0.1746], ["Ge", 0.125, 0.125, 0.1309], ["Ge", 0.375, 0.375, 0.1309], ["Ge", 0.125, 0.625, 0.1309], ["Ge", 0.375, 0.875, 0.1309], ["Ge", 0.625, 0.125, 0.1309], ["Ge", 0.875, 0.375, 0.1309], ["Ge", 0.625, 0.625, 0.1309], ["Ge", 0.875, 0.875, 0.1309], ["Ge", 0.0002, 0.001, 0.0867], ["Ge", 0.2492, 0.2507, 0.0866], ["Ge", 0.005, 0.4934, 0.0861], ["Ge", 0.253, 0.7451, 0.0894], ["Ge", 0.5007, 0.9992, 0.0888], ["Ge", 0.7493, 0.2589, 0.0868], ["Ge", 0.5044, 0.5008, 0.0842], ["Ge", 0.7514, 0.7469, 0.0864], ["Ge", 0.1316, 0.3723, 0.0382], ["Ge", 0.3785, 0.1267, 0.0462], ["Ge", 0.1323, 0.8711, 0.0474], ["Ge", 0.3796, 0.6334, 0.0422], ["Ge", 0.6353, 0.3834, 0.0369], ["Ge", 0.8797, 0.1386, 0.0446], ["Ge", 0.6228, 0.8743, 0.0447], ["Ge", 0.8809, 0.6204, 0.0436], ["Ge", 0.9883, 0.2621, 0.9934], ["Ge", 0.2706, 0.9816, 0.0069], ["Ge", 0.0249, 0.7323, 0.0046], ["Ge", 0.2448, 0.5226, 0.998], ["Ge", 0.5153, 0.2338, 0.0021], ["Ge", 0.7263, 0.0321, 0.0097], ["Ge", 0.4799, 0.7802, 0.9977], ["Ge", 0.788, 0.4927, 0.9908], ["O", 0.0964, 0.5383, 0.7873], ["Al", 0.4373, 0.5327, 0.7845], ["Al", 0.3931, 0.3788, 0.9221], ["O", 0.1691, 0.0372, 0.9731], ["Al", 0.1335, 0.6204, 0.5072], ["Al", 0.0996, 0.0646, 0.9271], ["Al", 0.5484, 0.0165, 0.7539], ["O", 0.8435, 0.7087, 0.6701], ["O", 0.5805, 0.4821, 0.8021], ["O", 0.8065, 0.9911, 0.5539], ["O", 0.7793, 0.5697, 0.9437], ["O", 0.2026, 0.0635, 0.8879], ["La", 0.317, 0.0685, 0.6851], ["O", 0.7159, 0.5448, 0.6154], ["O", 0.5464, 0.373, 0.6283], ["O", 0.6152, 0.1631, 0.5629], ["Al", 0.1222, 0.8645, 0.6081], ["O", 0.7711, 0.3068, 0.6424], ["La", 0.0176, 0.5509, 0.916], ["O", 0.7517, 0.7652, 0.5813], ["O", 0.3795, 0.8955, 0.9801], ["La", 0.9011, 0.9543, 0.6644], ["Al", 0.7012, 0.9154, 0.5826], ["La", 0.6787, 0.5726, 0.5321], ["O", 0.3376, 0.6277, 0.6421], ["O", 0.1287, 0.3071, 0.798], ["Al", 0.5047, 0.078, 0.5864], ["Al", 0.1131, 0.9225, 0.7539], ["Al", 0.7884, 0.6689, 0.7229], ["La", 0.6673, 0.821, 0.8133], ["O", 0.1922, 0.2132, 0.6461], ["O", 0.4969, 0.6079, 0.5606], ["O", 0.307, 0.1336, 0.8169], ["O", 0.9547, 0.7772, 0.9591], ["O", 0.5534, 0.3618, 0.7242], ["O", 0.9057, 0.3562, 0.4601], ["Al", 0.4077, 0.2972, 0.7353], ["O", 0.4739, 0.1284, 0.6371], ["O", 0.6868, 0.4577, 0.4747], ["O", 0.4773, 0.9005, 0.7788], ["O", 0.5464, 0.9298, 0.5765], ["O", 0.8892, 0.1957, 0.8268], ["Al", 0.6892, 0.3945, 0.6095], ["La", 0.3308, 0.7494, 0.7054], ["O", 0.4567, 0.2811, 0.9561], ["O", 0.027, 0.6562, 0.5442], ["O", 0.6986, 0.2214, 0.4876], ["O", 0.5279, 0.7358, 0.9499], ["O", 0.6042, 0.7344, 0.6537], ["La", 0.5776, 0.9818, 0.9146], ["O", 0.2242, 0.2043, 0.4815], ["O", 0.8958, 0.663, 0.8757], ["O", 0.4728, 0.5459, 0.4837], ["La", 0.1425, 0.5761, 0.603], ["La", 0.3559, 0.3074, 0.6136], ["Al", 0.1195, 0.1131, 0.6158], ["O", 0.7004, 0.1081, 0.8828], ["La", 0.9627, 0.3171, 0.6578], ["La", 0.2451, 0.0033, 0.5179], ["O", 0.8276, 0.1076, 0.7017], ["O", 0.7196, 0.3739, 0.5573], ["O", 0.0209, 0.1975, 0.9448], ["O", 0.1255, 0.622, 0.9828], ["La", 0.8627, 0.2408, 0.8916], ["Al", 0.3142, 0.1583, 0.871], ["Al", 0.7422, 0.2267, 0.5406], ["O", 0.0343, 0.5181, 0.6619], ["La", 0.8723, 0.0602, 0.7722], ["O", 0.6461, 0.6338, 0.8678], ["O", 0.4376, 0.6065, 0.7376], ["O", 0.2553, 0.9255, 0.7339], ["O", 0.79, 0.9934, 0.9633], ["Al", 0.0075, 0.6622, 0.6825], ["O", 0.4807, 0.1522, 0.7401], ["O", 0.7021, 0.9515, 0.6357], ["O", 0.8618, 0.8899, 0.8167], ["O", 0.7427, 0.3103, 0.7741], ["O", 0.3903, 0.3808, 0.5462], ["O", 0.5964, 0.9793, 0.7058], ["O", 0.9638, 0.1214, 0.6218], ["La", 0.5218, 0.5235, 0.6757], ["O", 0.6088, 0.1145, 0.9848], ["O", 0.8931, 0.3798, 0.9723], ["O", 0.9995, 0.9203, 0.5819], ["O", 0.043, 0.9907, 0.4878], ["O", 0.1151, 0.7994, 0.7894], ["O", 0.9977, 0.3348, 0.726], ["O", 0.0837, 0.4942, 0.4801], ["Al", 0.5813, 0.8877, 0.6642], ["O", 0.3019, 0.3044, 0.8872], ["Al", 0.7584, 0.6736, 0.9021], ["O", 0.0688, 0.7517, 0.6405], ["O", 0.4534, 0.0461, 0.4836], ["O", 0.3558, 0.3704, 0.687], ["La", 0.3354, 0.9266, 0.8226], ["O", 0.2354, 0.8439, 0.5723], ["O", 0.0968, 0.0525, 0.7822], ["O", 0.6633, 0.0408, 0.7893], ["O", 0.7505, 0.7241, 0.4887], ["O", 0.1468, 0.6637, 0.7152], ["O", 0.3754, 0.1251, 0.5605], ["O", 0.3053, 0.4879, 0.949], ["Al", 0.6109, 0.4855, 0.858], ["La", 0.9199, 0.8212, 0.5237], ["La", 0.1766, 0.422, 0.726], ["O", 0.2578, 0.5877, 0.5362], ["O", 0.9837, 0.9711, 0.9099], ["La", 0.0047, 0.8223, 0.8536], ["O", 0.4683, 0.8463, 0.8677], ["O", 0.3719, 0.6057, 0.8256], ["O", 0.7127, 0.7692, 0.752], ["O", 0.4838, 0.4655, 0.8901], ["La", 0.4807, 0.2373, 0.5073], ["O", 0.7084, 0.3683, 0.865], ["O", 0.1107, 0.1162, 0.5614], ["O", 0.169, 0.6379, 0.8821], ["Al", 0.9412, 0.0688, 0.5687], ["O", 0.15, 0.7373, 0.4734], ["O", 0.7574, 0.8284, 0.9073], ["O", 0.7126, 0.5347, 0.7237], ["O", 0.1616, 0.9817, 0.6405], ["La", 0.6465, 0.187, 0.6825], ["O", 0.0055, 0.4045, 0.8703], ["O", 0.8807, 0.8701, 0.4483], ["Al", 0.7378, 0.6894, 0.6293], ["Al", 0.8723, 0.8935, 0.9363], ["Al", 0.0712, 0.67, 0.7627], ["La", 0.4011, 0.6672, 0.8934], ["La", 0.6157, 0.2056, 0.83], ["O", 0.9378, 0.6507, 0.736], ["O", 0.9892, 0.9103, 0.7237], ["La", 0.9326, 0.3778, 0.7955], ["O", 0.3383, 0.8747, 0.4539], ["O", 0.8943, 0.2022, 0.5444], ["O", 0.3587, 0.3998, 0.7757], ["La", 0.4158, 0.7648, 0.5946], ["O", 0.4237, 0.8821, 0.6583], ["O", 0.4572, 0.0988, 0.8751], ["O", 0.2606, 0.2146, 0.7361], ["Al", 0.1932, 0.1753, 0.7833], ["La", 0.0674, 0.3026, 0.5249], ["Al", 0.3969, 0.5269, 0.5305], ["O", 0.1103, 0.3844, 0.5849], ["La", 0.2132, 0.4534, 0.8393], ["Al", 0.6584, 0.4253, 0.7565], ["O", 0.3875, 0.3501, 0.4468]]}, "definitions": "The barrier for holes is the channel's valence edge less the insulator's, and that for electrons is the insulator's conduction edge less the channel's. By our own rule, the glass's valence edge passes over one filled level for every 20 anions, which in oxides usually puts it 0.2 to 0.7 eV under the highest, and with nitrogen can put it further. Its conduction edge passes over up to as many empty levels that are spread over fewer than ten atoms.", "run_times": ["r²SCAN and HSE06 on the channel's crystal in our DFT code (8 atoms): 44 s on 16 vCPUs (Intel Xeon).", "melt, quench and vibrations of the glass with PET-MAD, 6 runs (105 atoms): 854 to 948 s each on 4 vCPUs (Intel Xeon).", "r²SCAN relaxation of the glass in our DFT code, 6 runs (105 atoms): 147 to 746 s each on 16 vCPUs (AMD EPYC, Intel Xeon).", "levels of the glass in our DFT code, once with HSE06 and twice with dielectric-dependent PBE0, 6 runs (105 atoms): 318 to 396 s each on 16 vCPUs (AMD EPYC, Intel Xeon).", "melt and quench of the insulator on the channel with PET-MAD, 10 runs (234 atoms): 1,223 to 1,320 s each on 16 vCPUs (AMD EPYC).", "r²SCAN relaxation of the stack in our DFT code, 10 runs (234 atoms): 222 to 521 s each on 16 vCPUs (AMD EPYC, Intel Xeon)."]}